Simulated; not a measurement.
{"formula": "MnTe2O5", "space_group": "P4_2/nbc", "property": "effective masses", "method": {"name": "r²SCAN+U without spin–orbit coupling or phonons, as the bare bands' conductivity masses, averaged over each edge's carriers at 300 K", "program": "The DFT code and BoltzTraP2 26.3.1"}, "notes": ["A carrier's mass is the harmonic mean over directions.", "The distance to the next band is the least at one k-point, among the states within 0.1 eV of the edge.", "Spin–orbit coupling on its heavy atoms can change the masses markedly.", "The moments are held in their order, which a real crystal may have lost at 300 K. Another order, even of nearly the same energy, can halve or double a heavy mass.", "Values are capped at 50 mₑ. A heavier mass is only rough, and the interpolation's noise can make it far too light.", "These masses can depend strongly on the U, and with the same U two codes differed by a quarter in one of our tests. Real carriers in such a crystal may hop as small polarons, which are left out.", "The remaining notes are on the crystal's structure and ground state.", "In our tests on oxides of divalent Mn or Ni, the gap in r²SCAN with a U was mostly too narrow, by up to 1.8 eV.", "r²SCAN+U can choose the wrong magnetic order, or give one to a crystal that really has none."], "caution": "Some of these results are doubtful; see the notes after them.", "structure": {"origin_choice": 2, "cell": {"a": 8.814, "c": 12.967}, "sites": [["Mn", "4a", 0.25, 0.25, 0], ["Mn", "4c", 0.25, 0.25, 0.25], ["Te", "16k", 0.0381, 0.5643, 0.117], ["O", "8j", 0.5537, 0.5537, 0.25], ["O", "16k", 0.0248, 0.1242, 0.952], ["O", "16k", 0.1024, 0.17, 0.3655]], "relaxed_in": "r²SCAN+U (U = 1.7 eV on Mn)", "starting_structure": "a measured one from the Crystallography Open Database"}, "values": {"electron_mass_mₑ": 0.58, "electron_masses_by_direction_mₑ": {"in the ab plane": 1.2, "along c": 0.29}, "electron_density_of_states_mass_mₑ": 0.71, "effective_density_of_conduction_states_at_300_K_per_cm3": 1.5e+19, "conduction_bottom_at": "Γ", "distance_to_the_next_conduction_band_of_its_spin_eV": 0.54, "hole_mass_mₑ": 44, "hole_masses_by_direction_mₑ": {"in the ab plane": "over 50", "along c": 19}, "hole_density_of_states_mass_mₑ": 12, "effective_density_of_valence_states_at_300_K_per_cm3": 1.1e+21, "valence_top_at": "A", "distance_to_the_next_valence_band_of_its_spin_eV": 0.0}, "ground_state": {"method": "r²SCAN+U", "program": "dft", "energy_above_hull_meV_per_atom": 3, "magnetic_order": "antiferromagnetic"}, "notes_on_the_results": {"notes": ["Holes, whose edge lies at A: 130 mₑ in the ab plane and 18.7 along c, with a harmonic mean of 43.6. Their density-of-states mass, with all bands and valleys, is 12.3 mₑ. At the edge's own wavevector, the next band of its spin lies 0.10 eV lower. Among the states within 0.1 eV of the edge, that vertical distance falls to zero."], "on_the_method": {"known_error": "We have no test on magnets or on bands as narrow as its holes', whose masses depend strongly on the functional and the U, and whose real carriers often hop as small polarons."}}, "run_times": {"this_property": ["r²SCAN+U single point with band energies, 8 runs (64 atoms, 36 k-points, spin-polarised): from 2.2 min (bands at 15 k-points) to 17 min (bands at 160 k-points) on 16 vCPUs (Intel Xeon), summing to 89 min.", "BoltzTraP2, band interpolation and Boltzmann transport (64 atoms, 8 bands, 283 irreducible k-points): 4 s on 4 vCPUs (AMD EPYC).", "Together these used 24 vCPU-hours."]}}